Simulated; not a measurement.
{"formula": "Tl2Ba2Ca3Cu4O12", "space_group": "I4/mmm", "property": "orbital make-up of the electronic states", "method": {"name": "r²SCAN+U (U = 3 eV on Cu), with Löwdin's projections of the states", "program": "our DFT code", "known_error": "In our tests on eleven compounds of Cr to Ni, VASP's U, which acts on other orbitals than our DFT code's, gave the d states 1 to 9 points more of the valence edge, in one made the lowest empty state another band's, and moved the d states' centre up by up to 0.4 eV and the anion's p down by up to 0.6 in the five where those were compared, while another choice of orbitals often changes a share by 10 to 60% of itself."}, "notes": ["Our DFT code projects the states on free atoms' orbitals, made orthogonal by Löwdin's method, and our own script averages over energy, so counts and shares are approximate.", "A shell's centre is the mean energy of the middle 80% of its filled states, over all its element's atoms, and its marks are the means around their 10% and 90% points. Its count includes its share of the bonds, so a formally empty shell has one too.", "What a shell has below the lowest energy that is counted, as in the 2s bands of N, O and F, is left out, so its count can be short.", "Energies are from the valence-band top, and states are counted down to −12 eV, or −17 for Tl 6s and Ba 5p. A shell may have gaps between its marks, so its centre is a mean and needn't be a level. Weight in a distant band can pull a mark far out, and the centre too.", "The U lowers the filled states of the shell that it acts on and raises the empty ones, so these figures depend on its size.", "The shares of the highest filled and the lowest empty state are means over any states that are degenerate with them. Those within 0.3 eV can differ, since a flatter band nearby can outweigh that state.", "The rest of the states lies in shells that aren't named, such as most elements' outer s, or in no orbital, as between the atoms. Most metals' empty p shells aren't projected on, so their neighbours' counts and shares take in part of that weight.", "The empty d shells of Ba and Ca are projected on for the shares, and not for the counts.", "The d shells of Ba and Ca are wide enough to take in part of the neighbours' states, so their weight in the filled states can be too high.", "These states are calculated without spin–orbit coupling, which would split Ba 5p and Tl 6p.", "The remaining notes are on the crystal's structure and ground state.", "In our tests on ten oxides and oxychlorides of divalent Cu, the gap in r²SCAN with a U missed measured ones by 0.4 eV on average, and was from 1.0 too narrow to 0.4 too wide.", "r²SCAN+U can choose the wrong magnetic order, or give one to a crystal that really has none.", "Where Cu is beyond divalent, the gap and the moments can be false: r²SCAN with a U gave both to LaCuO₃, whose films are paramagnetic metals (Wang et al., arXiv:2504.07369, 2025)."], "caution": "The crystal's structure or ground state is in some doubt; see the notes after the results.", "structure": {"cell": {"a": 3.856, "c": 42.556}, "sites": [["Tl", "4e", 0, 0, 0.2766], ["Ba", "4e", 0, 0, 0.1556], ["Ca", "2a", 0, 0, 0], ["Ca", "4e", 0, 0, 0.0742], ["Cu", "4e", 0, 0, 0.3905], ["Cu", "4e", 0, 0, 0.4629], ["O", "4e", 0, 0, 0.2287], ["O", "4e", 0, 0, 0.3232], ["O", "8g", 0, 0.5, 0.037], ["O", "8g", 0, 0.5, 0.1106]], "relaxed_in": "r²SCAN+U (U = 3 eV on Cu)", "starting_structure": "a calculated one from the Materials Project"}, "values": {"filled_shells": {"Tl 6s": {"electrons_per_atom": 1.0, "centre_eV": -6.99, "lower_mark_eV": -7.4, "upper_mark_eV": -5.4}, "Tl 6p": {"electrons_per_atom": 0.7, "centre_eV": -4.55, "lower_mark_eV": -6.6, "upper_mark_eV": -3.3}, "Ba 5p": {"electrons_per_atom": 5.9, "centre_eV": -11.74, "lower_mark_eV": -12.3, "upper_mark_eV": -10.7}, "Cu 3d": {"electrons_per_atom": 9.2, "centre_eV": -4.12, "lower_mark_eV": -5.7, "upper_mark_eV": -1.8}, "O 2p": {"electrons_per_atom": 5.1, "centre_eV": -3.0, "lower_mark_eV": -5.6, "upper_mark_eV": -1.1}}, "shares_within_0.3_eV_of_the_valence_band_top_percent": {"O 2p": 74, "Cu 3d": 21, "the rest": 4}, "shares_within_0.3_eV_of_the_conduction_band_bottom_percent": {"O 2p": 53, "Tl 6s": 16, "Tl 6p": 8, "Cu 3d": 1, "the rest": 22}, "shares_of_the_highest_filled_state_percent": {"O 2p": 76, "Cu 3d": 20, "the rest": 3}, "shares_of_the_lowest_empty_state_percent": {"O 2p": 52, "Tl 6s": 18, "Tl 6p": 1, "Cu 3d": 1, "the rest": 27}}, "ground_state": {"method": "r²SCAN+U", "program": "our DFT code", "energy_above_hull_meV_per_atom": 5, "magnetic_order": "antiferromagnetic"}, "notes_on_the_results": {"notes": ["The highest energy at which Ba 5p holds most of the states is −11.41 eV, and the next band begins 4.00 eV above that.", "The remaining notes are on the crystal's structure and ground state.", "The electrons with a U may settle in several states, and this is the lowest that a search found in this cell.", "The ground state's band edges weren't searched for again with spin–orbit coupling, so its gap with that may be too wide."]}, "run_times": {"this_property": ["Our DFT code, r²SCAN+U single point with density of states, 2 runs (46 atoms, 6×6×6 k-mesh, 10×10×10 k-mesh for the density of states, spin-polarised): 9.0 to 9.5 min each on 16 vCPUs (AMD EPYC).", "Of these, the runs added for the analysis of the shells (methods run: r²SCAN+U) used 2.4 vCPU-hours.", "Of these, the runs added for the analysis of the band edges (methods run: r²SCAN+U) used 2.5 vCPU-hours.", "A calculation may also rest on runs that weren't added for it."]}}